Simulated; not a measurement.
{"formula": "Sm", "space_group": "P6_3/mmc", "property": "Bader charges", "method": {"name": "r²SCAN, with Bader's analysis of the density", "program": "our DFT code", "known_error": "In our tests on ten compounds of lanthanides with 4f in the core, our DFT code's charge on the lanthanide was 0.03 to 0.08 e higher than VASP's, and no other element's differed by more."}, "notes": ["Sites are numbered by element in the order of the structure's list, and are given only where an element's atoms differ by 0.05 e or more.", "A Bader charge is not an oxidation state: in a salt it's usually smaller, and in an alloy it also counts how the atoms share the space.", "Our own script averages the atoms' charges, and gives any maximum of the density on a bond between two like atoms of a non-metal or metalloid to those atoms.", "Electrons between the atoms, as in an electride, count as an atom's unless the density has a maximum there.", "The remaining notes are on the crystal's structure and ground state.", "The measured crystal that matches it was made under high pressure, and may be only metastable at normal pressure.", "Sm is calculated as trivalent, with its 4f electrons held in the core, so their moment and levels are left out. Its PAW file is pslibrary's, regenerated with an added f projector that was set by agreement with VASP."], "structure": {"cell": {"a": 3.651, "c": 11.729}, "sites": [["Sm", "2a", 0, 0, 0], ["Sm", "2c", "1/3", "2/3", 0.25]], "relaxed_in": "r²SCAN", "starting_structure": "a measured one from the Crystallography Open Database"}, "values": {"mean_charges_e": {"Sm": 0.0}, "charges_of_unlike_sites_e": {"Sm1": 0.07, "Sm2": -0.07}, "mean_basin_volumes_Å3": {"Sm": 33.8}}, "ground_state": {"method": "r²SCAN", "program": "our DFT code", "energy_above_hull_meV_per_atom": 0, "magnetic_order_without_4f_moments": "none"}, "run_times": {"this_property": ["Our DFT code, r²SCAN single point with Bader charges (4 atoms, 1,944 k-points): 20 s on 4 vCPUs (AMD EPYC)."]}}